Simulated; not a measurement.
{"formula": "MoO3", "space_group": "P6_3/m", "property": "point defect", "of": {"defect": "N on O's site", "site": ["O", "6h", 0.5013, 0.422, 0.25]}, "method": {"name": "r²SCAN supercell at one k-point, searched from several starting structures in PBEsol, relaxed in VASP, given its energies by single points in our DFT code, corrected for its size, and set against HSE06's band edges", "program": "VASP 6.6.1 for the supercells' structures, with our DFT code for their energies, our DFT code for the band edges and the permittivity, and pydefect 0.10.1 for the correction", "known_error": "Twenty-four acceptors' levels were 0.26 eV from measured ones on average, and mostly too deep; formation energies were 0.5 eV off for Schottky and Frenkel pairs, nearly all in halides, and a like calculation of neutral oxygen vacancies was 0.8 eV off. All those tests but the oxygen vacancies' had VASP's energies for the supercells, and not our DFT code's. The cells weren't relaxed again in our DFT code, which would usually change the energies only slightly. A capture's relaxation and emission peak are more sensitive to that."}, "notes": ["The remaining notes are on the crystal's structure and ground state.", "In a wide-gap oxide of Ti, V, Nb, Ta, Mo or W, the gap in r²SCAN is typically 0 to 15% below the measured edge of absorption, by our tests."], "caution": "Some of these results are doubtful; see the notes after them.", "structure": {"cell": {"a": 10.745, "c": 3.692}, "sites": [["Mo", "6h", 0.1086, 0.461, 0.25], ["O", "6h", 0.0141, 0.2818, 0.25], ["O", "6h", 0.2153, 0.7155, 0.25], ["O", "6h", 0.5013, 0.422, 0.25]], "relaxed_in": "r²SCAN", "starting_structure": "a calculated one from the Open Quantum Materials Database"}, "values": {"host_band_gap_eV": 4.32, "stable_charges": null, "transition_levels": [{"charges": "+3/+2", "above_valence_band_eV": null, "below_conduction_band_eV": null}, {"charges": "+2/+1", "above_valence_band_eV": null, "below_conduction_band_eV": null}, {"charges": "+1/-1", "above_valence_band_eV": 2.27, "below_conduction_band_eV": 2.05}], "formation_energy_with_fermi_level_at_valence_band_top_eV": {"+3": null, "+2": null, "+1": 3.17, "0": 5.55, "-1": 7.72}, "formation_energy_with_fermi_level_in_mid_gap_eV": 5.33, "growth_for_these_energies": {"chemical_potentials_from_elements_at_0_K_eV": {"N": -1.03, "O": 0.0}, "in_equilibrium_with": ["the phases into which the crystal would decompose, in its place", "N₂ gas at 1000 K and 1 bar"]}, "unpaired_electrons": {"+3": null, "+2": null, "+1": 0, "-1": 0}, "capture_of_a_carrier": {"charge_before": -1, "captures": "hole", "zero_phonon_line_eV": 2.16, "relaxation_energy_eV": 0.84, "mean_phonon_energy_meV": 56, "huang_rhys_factor": 15.1, "classical_barrier_to_nonradiative_capture_eV": 0.52, "emission_peak_if_radiative_eV": 1.32, "emission_width_at_300_K_eV": 0.57}}, "ground_state": {"method": "r²SCAN", "program": "our DFT code", "energy_above_hull_meV_per_atom": 45, "magnetic_order": "none"}, "notes_on_the_results": {"notes": ["Charges from +3 to −1 were calculated, in a supercell of 72 atoms whose images lie 10.7 Å apart. There, at one mean-value k-point, away from Γ, VASP relaxed 18 defect structures with PBEsol, and then, with r²SCAN, the best at each charge that the defect held. A relaxation stops, often at its first step in the second functional, once it is predicted to gain under 4 meV more in the first or 8 meV in the second, and that gain is counted. One that runs out of steps may have up to 50 meV left. The size correction (after Kumagai and Oba) uses a static permittivity of 7.7 to 15.1 by axis. Of three sites it is on the one that is lowest at a charge of −1, by 0.49 and 0.67 eV in PBEsol. Its other charges were started only there, and on another site its levels may differ.", "Aligned by the mean electrostatic potential, HSE06's valence-band top lies 0.74 eV below r²SCAN's, and its conduction-band bottom 0.42 eV above r²SCAN's, whose gap is 3.16 eV with the supercell's settings. Unless it is said below, a deep level stays put while those edges move, so its depth changes by that edge's shift.", "The formation energies and levels are from single points in our DFT code with r²SCAN, at the same k-point, on the structures that VASP relaxed: the perfect cell's and the defect's at charges of +3, +2, +1, 0 and −1. The elements' energies are our DFT code's too, as the chemical potentials are. The structures, the spins, the orbitals that decide which states count and the relaxation that follows a capture are VASP's. So are r²SCAN's own gap and band edges above, and the energy by which the perfect crystal traps a carrier, which therefore compares only roughly with the energies here.", "The level (+1/−1) takes more than one electron at once (negative U), and there the charge 0 lies 0.11 eV higher.", "At a charge of −1, it has 3 Mo at 1.92 to 2.18 Å, where O had 3 Mo at 1.96 to 2.25 Å. At a charge of +1, it has 1 O at 1.42 Å and 3 Mo at 2.02 to 2.26 Å, where O had 3 Mo at 1.96 to 2.25 Å, and lies 0.3 Å off the site, and one O atom has moved 1.2 Å towards the defect's site. At a charge of +2, with one unpaired electron and 80% of the atoms' spin on one N and one O, it has 1 O at 1.32 Å and 2 Mo at 2.03 to 2.09 Å, where O had 3 Mo at 1.96 to 2.25 Å (of which 1 Mo is now 2.58 Å away), and lies 0.5 Å off the site, and one O atom has moved 1.2 Å towards the defect's site. At a charge of +3, it has 1 O at 1.20 Å and 1 Mo at 2.14 Å, where O had 3 Mo at 1.96 to 2.25 Å (of which 2 Mo are now 2.34 to 3.20 Å away), and lies 1.2 Å off the site, and one O atom has moved 1.3 Å off its site.", "By these energies the crystal can't form from O₂ at 1000 K and 1 bar (−1.10 eV for O), so, of the growths that its competing phases allow, the one that needs the least of that gas is taken, whether or not it is the best. These energies put the crystal 11 meV per atom above its competing phases of other formulas, which is within the functional's error, so it is taken as level with them, which narrows the chemical potentials' range or fixes them.", "At a charge of −1 the defect can capture a hole from the valence-band top, which frees 2.16 eV. The atoms then move, by 2.3 amu^½ Å in mass-weighted distance, and give 0.84 eV to phonons, so the emission peaks at 1.32 eV. Of that relaxation, 0.30 eV is the correction for the cell's size, mostly for the ions' polarisation beyond it. The motion and its forces are only those within the cell. By the forces that set off that motion, the phonons' mean energy is 56 meV, and so the Huang–Rhys factor is 15. That makes the band 0.51 eV wide at half its height in the cold, and 0.57 eV at 300 K. The two states' parabolas cross 0.52 eV up, which is the classical barrier to capture without light. Any error in HSE06's gap passes into these energies. This capture is at the level (0/−1), 2.16 eV above the valence-band top and 2.16 eV below the conduction-band bottom. That isn't among the levels above, since the state at a charge of 0 misses being stable by 0.11 eV where it comes nearest. In that state, with one unpaired electron and 52% of the atoms' spin on one N, it has 3 Mo at 1.99 to 2.24 Å, where O had 3 Mo at 1.96 to 2.25 Å. Stiff modes rule the phonons' mean energy, so the Huang–Rhys factor is a lower bound. The hole is taken from its band's edge, though by this method it first traps itself in this crystal, by 0.67 eV, which would lower the zero-phonon line by as much. In our tests in GaN, this method's emission peaks were 0.15 to 0.9 eV too low.", "By this method, the last hole at a charge of +3 is bound hardly more deeply, if at all, than one that traps itself in the perfect crystal, which gains 0.67 eV with its self-interaction avoided. So it may belong or pass to the host, and that charge may not be stable. Only the nearest neighbours are listed, so longer bonds may be left out. In such a compound of Mo, HSE06's gap may be too wide as well as too narrow, and the levels' depths err with it. The edges' error also passes into the formation energies of charged states, and of those with a shallow or localised carrier.", "With two or more holes, this defect may have a lower structure than the search found, since the atoms around it can then bond or move in more ways than were tried. So the values that this is likeliest to change aren't given, and the others are for the structures that were found.", "The remaining notes are on the crystal's structure and ground state.", "The crystal lies 45 meV per atom above another structure of this formula, one from the Materials Project in space group P2_1/c.", "Another structure of this formula, a measured one (COD 9014987) in space group Pnma, lies 17 meV per atom below the crystal."]}, "run_times": {"this_property": ["Our DFT code, r²SCAN single point (24 atoms, 54 k-points): 16 s on 4 vCPUs (Intel Xeon).", "Our DFT code, HSE06 single point with band energies, 2 runs (24 atoms, 20 k-points): 56 s (bands at 1 k-point) and 1.8 min (bands at 2 k-points) on 16 vCPUs (Intel Xeon).", "Our DFT code, r²SCAN single point with band energies (24 atoms, 72 k-points, bands at 4 k-points): 12 s on 4 vCPUs (Intel Xeon).", "Our DFT code, r²SCAN DFPT Γ-point phonons, permittivity and Born charges with their ground state (24 atoms, 54 k-points, further k-points of its own for the field's response): 58 s on 16 vCPUs (AMD EPYC).", "pydefect, finite-size charge corrections, 20 runs: 2 to 4 s each on 4 vCPUs, summing to 48 s.", "Our DFT code, r²SCAN single point, 6 runs (72 atoms, 1 k-point): from 31 s (charged cell) to 59 s (spin-polarised) on 4 vCPUs (Intel Xeon), summing to 4.1 min.", "Its runs, timed or not, include those on the perfect crystal, and any on an element, but not those behind its hull of competing phases."]}}